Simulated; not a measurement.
{"material": "AlN with Sc on 25% of the cation sites, with the dopants filling adjacent basal planes in turn, stress-free", "series": ["AlN with 12 Sc on cation sites, in a cell of 48 formula units, stress-free: the dopants' arrangement changes", "AlN with n Sc on cation sites, in a cell of 48 formula units, with the dopants filling adjacent basal planes in turn, stress-free: the number n changes", "AlN with 12 X on cation sites, in a cell of 48 formula units, with the dopants filling adjacent basal planes in turn, stress-free: the element X changes"], "method": "Plane-wave PAW DFT in our DFT code, with static nuclei, in a neutral periodic cell of 48 formula units, Al36Sc12N48. Structures were searched with the learned potential PET-MAD, which also proposed the steps, and relaxed on r²SCAN+rVV10's forces at the k-point (¼, ¼, ¼). Values in r²SCAN, PBEsol and LDA are each relaxed again in that functional, on its own lattice, and HSE06's are single points on the r²SCAN+rVV10 structures. Energies, gaps and charges are taken on four k-points that include Γ, after a search for lower electronic states, which also tries spin in the main method, and in the others if the gap is narrow. A gap is between the last filled and the first empty level there, a defect's included. The smooth cutoff is centred at 570 eV, or 510 eV in HSE06. The cell's size and c/a are free, and it keeps its hexagonal shape. Coordinations are Hoppe's effective ones, with their weighted bond lengths. The dopants' and vacancies' sites aren't searched again in the reversed state, so it can differ in energy. Uniform reversal is a climbing elastic band on which the columns of atoms along c are held in step. The atoms are otherwise free. A barrier is its top over the starting state. That top wasn't tested for a second unstable direction, so a lower way may lie beside it. The polarisation is half the charge that a reversal moves along c, by Berry phases. Those phases, and the images' and the reversed state's energies, are at (¼, ¼, ¼). The steepest slope is the field along c at which the band's own path would run downhill throughout. Nothing is relaxed in a field, so it only estimates the intrinsic coercive field. Real films switch by nuclei and moving walls, at lower fields. The free path holds no atoms, and its barrier depends on the cell's size. It was searched with PET-MAD, on which its way between the saddles rests. The other methods have only the saddle that is highest in the main one.", "known_errors": ["The checks against measurements give mean differences, for r²SCAN+rVV10 unless another method is named. Our marks were set beforehand. A value's is in brackets, and changes between compositions or stresses have to be within 50% of their size, with 80% going the right way.", "The polarisation, against the remanent one of AlScN, AlBN, AlYN, AlGdN, GaScN and ZnMgO films: 7% off on 15 values (mark 10%); the changes are 37% off; 6 of 6 go the right way. This met our marks.", "The steepest slope of a uniform reversal's energy against its polarisation, in stress-free cells, against alloy films' coercive fields: 4.0 times as large on 9 values (mark 50%). This missed our marks. In clamped AlScN it's 6 times. Films switch by nuclei and moving walls.", "That slope's relative changes, against those of coercive fields: the changes are 39% off; 12 of 14 go the right way. This met our marks.", "Barriers have no measured values. Other dopants weren't checked, nor the effects of vacancies.", "VASP's r²SCAN+rVV10 differs by 1% on 6 barriers (of 228 meV per formula unit on average).", "In undoped crystals, on 24 barriers (of 409 meV per formula unit on average), the differences from the RPA are 3% for r²SCAN+rVV10, 4% for r²SCAN, 8% for PBEsol, 4% for LDA and 2% for HSE06.", "The free path is searched twice, the second time harder, and the lower sound one is kept. ", "Our DFT code warns that the Berry phases' mesh is coarse, but 2×2×4 k-points changed 7 polarisations by 0.2% at most.", "Another quasi-random arrangement of the dopants changed 12 uniform barriers by 4% on average, and 19 meV per formula unit at most."], "starting_state": {"r²SCAN+rVV10": {"a_A": 3.193, "c_A": 5.127, "c_over_a": 1.606, "mean_u": 0.3819, "least_and_most_buckling_of_a_column_A": [0.54, 0.67], "volume_per_cation_site_A3": 22.63, "by_element": {"Sc": {"coordination": 3.9, "bond_A": 2.024, "bader_charge_e": 1.83}, "Al": {"coordination": 4.0, "bond_A": 1.915, "bader_charge_e": 2.49}, "N": {"coordination": 3.9, "bond_A": 1.937, "bader_charge_e": -2.33}}}, "gap_eV": {"r²SCAN+rVV10": 3.41, "HSE06": 4.31}}, "uniform_reversal": {"by the layered hexagonal structure": {"motion": "Each buckled layer flattens, and buckles the other way.", "barrier_meV_per_formula_unit": {"r²SCAN+rVV10": 149.9, "r²SCAN": 158.8, "PBEsol": 117.5, "LDA": 114.0, "HSE06": 146.2}, "polarisation_uC_per_cm2": {"r²SCAN+rVV10": 124.2, "r²SCAN": 123.9, "PBEsol": 122.6, "LDA": 124.5}, "steepest_slope_as_a_field_there_and_back_MV_per_cm": {"r²SCAN+rVV10": [24.1, 24.1], "r²SCAN": [24.9, 25.1], "PBEsol": [19.9, 19.9], "LDA": [19.6, 19.7]}, "reversed_state's_energy_meV_per_formula_unit": {"r²SCAN+rVV10": -0.2, "r²SCAN": -0.2, "PBEsol": -0.3, "LDA": -0.3}, "r²SCAN+rVV10": {"anions'_mean_travel_against_the_cations_A": 1.211, "effective_charge_of_an_anion_over_that_travel_e": -2.9, "images": {"charge_switched_uC_per_cm2": [0.0, 7.6, 18.2, 33.6, 54.5, 76.6, 126.5, 171.8, 195.4, 215.5, 230.4, 240.7, 248.3], "energy_meV_per_formula_unit": [0.0, 15.3, 51.2, 98.2, 137.5, 149.6, 129.5, 149.5, 135.4, 96.1, 50.1, 15.0, -0.2], "largest_force_left_eV_per_A": 0.06}}, "top": {"r²SCAN+rVV10": {"a_A": 3.374, "c_A": 4.39, "c_over_a": 1.301, "mean_u": 0.4583, "least_and_most_buckling_of_a_column_A": [0.16, 0.2], "volume_per_cation_site_A3": 21.64, "by_element": {"Sc": {"coordination": 4.0, "bond_A": 2.006, "bader_charge_e": 1.86}, "Al": {"coordination": 4.4, "bond_A": 1.968, "bader_charge_e": 2.51}, "N": {"coordination": 4.3, "bond_A": 1.977, "bader_charge_e": -2.35}}}, "gap_eV": {"r²SCAN+rVV10": 3.01, "HSE06": 3.84}}}}, "lowest_free_path_found": {"search": "PET-MAD relaxed 10 paths, towards 1 reversed state. The one that was kept, by its r²SCAN+rVV10 top, began as the route by the layered hexagonal structure, taken by single columns. It has 22 high summits in PET-MAD, of which r²SCAN+rVV10 refined 2.", "barrier_meV_per_formula_unit": {"r²SCAN+rVV10": 69.1, "r²SCAN": 65.1, "PBEsol": 66.3, "LDA": 69.8, "HSE06": 63.7}, "r²SCAN+rVV10": {"barrier_eV_per_cell": 3.32, "barrier_over_the_lowest_uniform_one": 0.46, "columns_at_the_top": {"under a fifth of the way": 14, "on their way": 1, "over four fifths of the way": 9}}, "top": {"r²SCAN+rVV10": {"a_A": 3.189, "c_A": 5.242, "c_over_a": 1.644, "mean_u": 0.4758, "least_and_most_buckling_of_a_column_A": [-0.74, 0.73], "volume_per_cation_site_A3": 23.08, "by_element": {"Sc": {"coordination": 3.8, "bond_A": 2.027, "bader_charge_e": 1.84}, "Al": {"coordination": 4.0, "bond_A": 1.91, "bader_charge_e": 2.49}, "N": {"coordination": 3.9, "bond_A": 1.933, "bader_charge_e": -2.33}}}, "gap_eV": {"r²SCAN+rVV10": 3.44, "HSE06": 4.3}}}, "changes": {"from": "AlN with Sc on 25% of the cation sites, stress-free", "the barrier to uniform reversal by the layered hexagonal structure, in meV per formula unit": {"r²SCAN+rVV10": 32.5, "r²SCAN": 32.0, "PBEsol": 32.1, "LDA": 34.2, "HSE06": 30.9, "methods_agree_on_the_sign": "yes"}, "the barrier on the lowest free path found, in meV per formula unit": {"r²SCAN+rVV10": -6.1, "r²SCAN": -8.1, "PBEsol": -5.1, "LDA": -3.6, "HSE06": -8.6, "methods_agree_on_the_sign": "yes"}, "the polarisation that reverses by the layered hexagonal structure, in μC/cm²": {"r²SCAN+rVV10": 7.3, "r²SCAN": 6.6, "PBEsol": 7.0, "LDA": 7.9, "methods_agree_on_the_sign": "yes"}}, "r²SCAN+rVV10_structure_at_the_top_by_the_layered_hexagonal_structure": {"cell_A": [[10.121, 0.0, 0.0], [0.0, 11.687, 0.0], [0.0, 0.0, 8.781]], "fractional_positions": {"Sc": "0.0000 0.0000 0.9784; 0.1667 0.2500 0.9784; 0.0000 0.5000 0.9784; 0.1667 0.7500 0.9784; 0.3333 0.0000 0.9784; 0.5000 0.2500 0.9784; 0.3333 0.5000 0.9784; 0.5000 0.7500 0.9784; 0.6667 0.0000 0.9784; 0.8333 0.2500 0.9784; 0.6667 0.5000 0.9784; 0.8333 0.7500 0.9784", "Al": "0.0000 0.1667 0.2444; 0.1667 0.4167 0.2444; 0.0000 0.0000 0.4835; 0.1667 0.2500 0.4835; 0.0000 0.1667 0.7173; 0.1667 0.4167 0.7173; 0.0000 0.6667 0.2444; 0.1667 0.9167 0.2444; 0.0000 0.5000 0.4835; 0.1667 0.7500 0.4835; 0.0000 0.6667 0.7173; 0.1667 0.9167 0.7173; 0.3334 0.1667 0.2444; 0.5000 0.4167 0.2444; 0.3334 0.0000 0.4835; 0.5000 0.2500 0.4835; 0.3333 0.1667 0.7173; 0.5000 0.4167 0.7173; 0.3334 0.6667 0.2444; 0.5000 0.9167 0.2444; 0.3334 0.5000 0.4835; 0.5000 0.7500 0.4835; 0.3333 0.6667 0.7173; 0.5000 0.9167 0.7173; 0.6667 0.1667 0.2444; 0.8334 0.4167 0.2444; 0.6667 0.0000 0.4835; 0.8334 0.2500 0.4835; 0.6667 0.1667 0.7173; 0.8333 0.4167 0.7173; 0.6667 0.6667 0.2444; 0.8334 0.9167 0.2444; 0.6667 0.5000 0.4835; 0.8334 0.7500 0.4835; 0.6667 0.6667 0.7173; 0.8333 0.9167 0.7173", "N": "0.0000 0.0000 0.2249; 0.1667 0.2500 0.2249; 0.0000 0.1667 0.4672; 0.1667 0.4167 0.4672; 0.0000 0.0000 0.7000; 0.1666 0.2500 0.7000; 0.0000 0.1667 0.9480; 0.1666 0.4167 0.9480; 0.0000 0.5000 0.2249; 0.1667 0.7500 0.2249; 0.0000 0.6667 0.4672; 0.1667 0.9167 0.4672; 0.0000 0.5000 0.7000; 0.1666 0.7500 0.7000; 0.0000 0.6667 0.9480; 0.1666 0.9167 0.9480; 0.3334 0.0000 0.2249; 0.5000 0.2500 0.2249; 0.3334 0.1667 0.4672; 0.5000 0.4167 0.4672; 0.3333 0.0000 0.7000; 0.5000 0.2500 0.7000; 0.3333 0.1667 0.9480; 0.5000 0.4167 0.9480; 0.3334 0.5000 0.2249; 0.5000 0.7500 0.2249; 0.3334 0.6667 0.4672; 0.5000 0.9167 0.4672; 0.3333 0.5000 0.7000; 0.5000 0.7500 0.7000; 0.3333 0.6667 0.9480; 0.5000 0.9167 0.9480; 0.6667 0.0000 0.2249; 0.8334 0.2500 0.2249; 0.6667 0.1667 0.4672; 0.8334 0.4167 0.4672; 0.6666 0.0000 0.7000; 0.8333 0.2500 0.7000; 0.6666 0.1667 0.9480; 0.8333 0.4167 0.9480; 0.6667 0.5000 0.2249; 0.8334 0.7500 0.2249; 0.6667 0.6667 0.4672; 0.8334 0.9167 0.4672; 0.6666 0.5000 0.7000; 0.8333 0.7500 0.7000; 0.6666 0.6667 0.9480; 0.8333 0.9167 0.9480"}}, "run_times": ["one route's r²SCAN+rVV10 relaxations and elastic bands in our DFT code, with starts and steps from PET-MAD (96 atoms): 696 s on 8 vCPUs (AMD EPYC).", "a search for paths with PET-MAD, and its r²SCAN+rVV10 saddles in our DFT code, 2 runs (96 atoms): 3,465 to 7,450 s each on 8 vCPUs (AMD EPYC, Intel Xeon).", "r²SCAN+rVV10 single points in our DFT code, with a search for lower electronic states and Bader charges (96 atoms): 736 s on 8 vCPUs (Intel Xeon).", "the phases, bands and saddle relaxed again in r²SCAN, in our DFT code, with steps from PET-MAD (96 atoms): 512 s on 8 vCPUs (Intel Xeon).", "r²SCAN single points in our DFT code, with a search for lower electronic states (96 atoms): 306 s on 8 vCPUs (Intel Xeon).", "the phases, bands and saddle relaxed again in PBEsol, in our DFT code, with steps from PET-MAD (96 atoms): 467 s on 8 vCPUs (Intel Xeon).", "PBEsol single points in our DFT code, with a search for lower electronic states (96 atoms): 90 s on 8 vCPUs (Intel Xeon).", "the phases, bands and saddle relaxed again in LDA, in our DFT code, with steps from PET-MAD (96 atoms): 503 s on 8 vCPUs (AMD EPYC).", "LDA single points in our DFT code, with a search for lower electronic states (96 atoms): 91 s on 8 vCPUs (Intel Xeon).", "HSE06 single points in our DFT code, with a search for lower electronic states (96 atoms): 977 s on 16 vCPUs (Intel Xeon).", "r²SCAN+rVV10 single points in our DFT code, with a search for lower electronic states and Berry phases (96 atoms): 719 s on 8 vCPUs (Intel Xeon).", "r²SCAN single points in our DFT code, with a search for lower electronic states and Berry phases (96 atoms): 1,242 s on 8 vCPUs (Intel Xeon).", "PBEsol single points in our DFT code, with a search for lower electronic states and Berry phases (96 atoms): 91 s on 8 vCPUs (AMD EPYC).", "LDA single points in our DFT code, with a search for lower electronic states and Berry phases (96 atoms): 105 s on 8 vCPUs (AMD EPYC)."]}